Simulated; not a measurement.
{"material": "P6₃/mcm Ti₅Si₃(0001) on Fd-3m LiZn(111)", "family": "joints between two conductors", "design": {"substrate": "LiZn", "film": "Ti5Si3", "fit": 1}, "method": "One abrupt interface between two stoichiometric slabs in vacuum, at 0 K, with the film strained to the substrate. Indices are on the axes of each space group's standard setting. Each crystal was relaxed beforehand in r²SCAN+rVV10 in VASP. The learned potential PET-MAD ranked its faces and endings, and with D3 chose the arrangement, and but for magnetic metals and some other magnets set the film's thinning and inner displacements and each slab's far face, which DFT holds as they are. r²SCAN+rVV10 in our DFT code (PAW, 480 eV, dipole correction) relaxed up to 6 Å on each side of the interface, and the same atoms of each slab alone, for up to three pairs of endings. The values are those of the pair with the highest work of separation less the cost of its two cuts, which is the potential's less what the bare slabs gain in DFT.", "check_against_measurements": {"summary": "The works were compared with published values for 30 pairs. The 6 pairs of solid elements, whose values rest on estimated surface energies, were 0.27 J/m² off (root mean square), but the 24 of a metal on a carbide, nitride or boride, mostly measured as liquid drops and then raised by 28% (the median by which the solid metals' calculated surface energies exceed their liquids' measured surface tensions), were 1.3 J/m² too high on average, and their differences hardly beat predicting none (1.15 against 1.26 J/m²). The work functions of 41 faces, nearly all of elements, were 0.31 eV off, and 0.11 eV too low on average. Works between other compounds, and the distance, are unchecked. About a fifth of the library was added after this comparison: most of its magnets, ordered alloys and semimetals, every crystal of over 24 atoms, and those with Pr, Nd or a noble gas.", "properties": {"work of separation": {"bar": "missed, with an error in a change of 1.18 J/m², against a bar of 0.45 and 1.44 for predicting no change", "least_change_taken_as_resolved": "1.45 J/m²"}, "contact potential": {"bar": "missed, with an error in a change of 0.41 eV, against a bar of 0.30 and 0.82 for predicting no change", "least_change_taken_as_resolved": "0.45 eV"}}}, "warnings": ["Nothing tests how far the two crystals would react in time, or whether this interface could be grown. Other faces, endings or oxygen contents can give very different values."], "substrate": {"formula": "LiZn", "space_group": "Fd-3m", "lattice_lengths_A": [6.076, 6.076, 6.076], "face": "(111)", "cells_in_the_ending": 1, "outer_planes_before_relaxing": "Li, Zn at 0.9 Å, Zn at 1.8 Å, Li at 2.6 Å", "on_the_relaxed_bare_face": "each element's outermost atom lies at a depth of 0.0 Å for Li and 1.2 Å for Zn", "bare_work_function_eV": 2.97}, "film": {"formula": "Ti5Si3", "space_group": "P6_3/mcm", "lattice_lengths_A": [7.44, 7.44, 5.104], "face": "(0001)", "cells_in_the_ending": 1, "outer_planes_before_relaxing": "Ti₂, Ti₃Si₃ at 1.3 Å, Ti₂ at 2.6 Å", "on_the_relaxed_bare_face": "each element's outermost atom lies at a depth of 0.0 Å for Ti and 1.1 Å for Si", "note": "The lattice lengths are the unstrained crystal's, and the bare levels the strained film's.", "bare_work_function_eV": 2.91}, "fit": "1 cell of Ti₅Si₃(0001) on 3 of LiZn(111), with [2-1-10] along [1-21], in 48.0 Å² and 88 atoms; the film is strained by +0.0% and +0.0% in the plane and +0.1% along its normal", "values": {"work_of_separation_J_per_m2": 2.7, "shortest_distance_across_A": 2.5, "contact_potential_eV": -0.06}, "standard_errors": {}, "definitions": {"work_of_separation_J_per_m2": "The energy to part the interface into two relaxed slabs, with the film still strained.", "shortest_distance_across_A": "The shortest distance between an atom of the substrate and one of the film.", "contact_potential_eV": "The film's work function less the substrate's, on the bare faces that join."}, "search": ["the learned potential PET-MAD, with D3's dispersion, relaxed 48 placings of 3 pairs of endings, and has a work of separation of 2.85 J/m² for this one", "LiZn ends, before relaxing and in one cell of its face, in Li, Zn at 0.9 Å, Zn at 1.8 Å, Li at 2.6 Å", "Ti₅Si₃ ends, before relaxing and in one cell of its face, in Ti₂, Ti₃Si₃ at 1.3 Å, Ti₂ at 2.6 Å"], "other_endings": ["in the same DFT with Ti₅Si₃ ending in Ti₃Si₃, Ti₂ at 1.3 Å, Ti₃Si₃ at 2.6 Å, which ranks 0.50 J/m² behind: contact potential +1.44 eV and work of separation 2.18 J/m², with a bare work function of 4.41 eV for Ti₅Si₃ and Si–Zn nearest across (its joined cell's furthest atom, of Li, moved 0.56 Å)", "in the same DFT with Ti₅Si₃ ending in Ti, Ti₃Si₃ at 1.3 Å, Ti₂ at 2.6 Å (the cut goes through a plane of Ti₂, and leaves it partly filled, with Ti), which ranks 0.77 J/m² behind: contact potential +0.28 eV and work of separation 1.97 J/m², with a bare work function of 3.25 eV for Ti₅Si₃ and Si–Li nearest across (its joined cell's furthest atom, of Li, moved 0.33 Å)"], "bonding": "shortest distance across 2.50 Å (Si–Li, the film's atom first); contacts within 1.17 times their covalent radii and 0.7 Å of both atoms' shortest: Si–Li 6.3 per nm² at 2.50–2.51 Å, Ti–Zn 22.9 per nm² at 2.64–3.13 Å, Ti–Li 25.0 per nm² at 2.96–3.01 Å", "structure": {"cell_A": [[0.0, 7.442, 0.0], [-6.445, -3.721, 0.0], [0.0, 0.0, 40.32]], "symbols": "Li Zn Zn Li Li Zn Zn Li Li Zn Zn Li Li Zn Zn Li Li Zn Zn Li Li Zn Zn Li Li Zn Zn Li Li Zn Zn Li Li Zn Zn Li Li Zn Zn Li Li Zn Zn Li Li Zn Zn Li Ti Ti Ti Si Si Si Ti Ti Ti Ti Ti Si Si Si Ti Ti Ti Ti Ti Si Si Si Ti Ti Ti Ti Ti Si Si Si Ti Ti Ti Ti Ti Si Si Si Ti Ti", "substrate_atoms": 48, "positions_from_the_learned_potential_A": [[-4.3, 0.01, 7.45], [-2.15, 1.24, 8.64], [-4.3, 2.48, 9.11], [-4.3, 0.0, 10.12], [-2.15, 1.24, 11.13], [-4.3, 2.48, 11.83], [-4.3, 0.0, 12.74], [-2.15, 1.24, 13.62], [-4.3, 2.48, 14.49], [-4.3, 0.0, 15.37], [-2.15, 1.24, 16.2], [-4.31, 2.48, 17.13], [-4.28, -0.02, 17.98], [-2.15, 1.24, 18.73], [-4.0, 2.65, 19.86], [-1.6, 4.04, 20.47], [-6.44, -3.72, 7.45], [-4.3, -2.48, 8.64], [-0.0, 2.48, 9.11], [-6.44, -3.72, 10.12], [-4.29, -2.48, 11.13], [-0.0, 2.48, 11.83], [0.0, 0.0, 12.74], [-4.3, -2.48, 13.62], [0.0, 2.48, 14.49], [0.0, 0.0, 15.37], [-4.3, -2.48, 16.2], [-0.0, 2.48, 17.13], [-0.0, 0.03, 17.98], [-4.3, -2.48, 18.73], [-0.0, 2.13, 19.86], [-4.86, 0.32, 20.47], [-2.15, 3.73, 7.45], [-0.0, 4.96, 8.64], [-2.15, -1.24, 9.11], [-2.15, 3.72, 10.12], [-6.44, 1.24, 11.13], [-2.15, -1.24, 11.83], [-2.15, 3.72, 12.74], [-6.44, 1.24, 13.62], [-2.15, 6.2, 14.49], [-2.15, 3.72, 15.37], [-0.0, 4.96, 16.16], [-2.14, 6.2, 17.13], [-2.18, 3.7, 17.97], [-0.01, 4.96, 18.67], [-2.45, -1.07, 19.86], [-0.01, 6.77, 20.49], [-0.01, 3.14, 32.77], [-1.58, 5.87, 32.77], [-4.88, 2.15, 32.77], [-0.01, 0.41, 32.87], [-3.94, -0.21, 32.87], [-2.51, 3.51, 32.87], [-4.31, -2.48, 31.81], [-2.15, 1.24, 31.81], [-0.01, 6.8, 30.35], [-4.86, 0.32, 30.35], [-1.6, 4.04, 30.35], [-0.01, 2.02, 30.38], [-2.55, -1.01, 30.39], [-3.91, 2.71, 30.39], [-2.16, 1.24, 29.12], [-4.3, -2.48, 29.12], [-0.0, 3.1, 27.84], [-1.62, 5.88, 27.84], [-4.84, 2.17, 27.84], [-0.01, 0.44, 27.84], [-3.92, -0.22, 27.84], [-2.53, 3.5, 27.84], [-4.3, -2.48, 26.57], [-2.16, 1.24, 26.56], [-0.01, 6.81, 25.28], [-4.85, 0.31, 25.28], [-1.61, 4.03, 25.28], [-0.01, 2.03, 25.29], [-2.54, -1.02, 25.29], [-3.92, 2.7, 25.29], [-2.16, 1.24, 23.99], [-4.3, -2.48, 23.98], [-0.0, 3.13, 22.82], [-1.59, 5.87, 22.82], [-4.86, 2.15, 22.82], [-0.01, 0.47, 22.73], [-3.89, -0.24, 22.73], [-2.57, 3.48, 22.73], [-4.3, 4.96, 21.35], [-2.15, 1.24, 21.35]], "relaxed_positions_A": [[-4.3, 0.01, 7.45], [-2.15, 1.24, 8.64], [-4.3, 2.48, 9.11], [-4.3, 0.0, 10.12], [-2.15, 1.24, 11.13], [-4.3, 2.48, 11.83], [-4.3, 0.0, 12.74], [-2.15, 1.24, 13.62], [-4.3, 2.48, 14.49], [-4.3, 0.0, 15.37], [-2.15, 1.24, 16.21], [-4.33, 2.47, 17.14], [-4.26, -0.03, 18.02], [-2.15, 1.24, 18.75], [-4.04, 2.63, 19.88], [-1.57, 4.06, 20.53], [-6.44, -3.72, 7.45], [-4.3, -2.48, 8.64], [-0.0, 2.48, 9.11], [-6.44, -3.72, 10.12], [-4.29, -2.48, 11.13], [0.0, 2.48, 11.83], [0.0, 0.0, 12.74], [-4.3, -2.48, 13.62], [0.0, 2.48, 14.49], [0.0, 0.0, 15.37], [-4.3, -2.48, 16.21], [-0.01, 2.51, 17.14], [0.0, 0.05, 18.02], [-4.3, -2.48, 18.75], [-0.01, 2.18, 19.88], [-4.89, 0.34, 20.53], [-2.15, 3.73, 7.45], [-0.0, 4.96, 8.64], [-2.15, -1.24, 9.11], [-2.15, 3.72, 10.12], [-6.44, 1.24, 11.13], [-2.15, -1.24, 11.83], [-2.15, 3.72, 12.74], [-6.44, 1.24, 13.62], [-2.15, 6.2, 14.49], [-2.15, 3.72, 15.37], [-0.0, 4.96, 16.16], [-2.13, 6.19, 17.15], [-2.2, 3.69, 18.02], [-0.0, 4.96, 18.65], [-2.43, -1.08, 19.88], [-0.01, 6.75, 20.54], [-0.01, 3.15, 32.8], [-1.58, 5.87, 32.81], [-4.88, 2.15, 32.81], [-0.01, 0.41, 32.91], [-3.95, -0.21, 32.9], [-2.51, 3.51, 32.91], [-4.31, -2.48, 31.84], [-2.15, 1.24, 31.84], [-0.01, 6.81, 30.39], [-4.86, 0.32, 30.39], [-1.61, 4.04, 30.39], [-0.01, 2.02, 30.42], [-2.55, -1.01, 30.43], [-3.91, 2.71, 30.42], [-2.16, 1.24, 29.15], [-4.3, -2.48, 29.15], [-0.01, 3.1, 27.87], [-1.62, 5.89, 27.87], [-4.84, 2.17, 27.87], [-0.01, 0.44, 27.87], [-3.93, -0.22, 27.87], [-2.54, 3.5, 27.87], [-4.3, -2.48, 26.6], [-2.16, 1.24, 26.6], [-0.01, 6.81, 25.33], [-4.85, 0.31, 25.33], [-1.61, 4.03, 25.33], [-0.01, 2.03, 25.33], [-2.54, -1.02, 25.33], [-3.92, 2.7, 25.33], [-2.16, 1.24, 24.03], [-4.3, -2.48, 24.03], [-0.01, 3.11, 22.86], [-1.61, 5.88, 22.87], [-4.85, 2.16, 22.86], [-0.01, 0.45, 22.76], [-3.91, -0.23, 22.76], [-2.55, 3.49, 22.76], [-4.31, 4.96, 21.39], [-2.15, 1.24, 21.39]], "largest_force_eV_per_A": 0.013}, "run_times": ["structure search with the learned potential PET-MAD and D3 (88 atoms): 159 s on 16 vCPUs (AMD EPYC).", "r²SCAN+rVV10 relaxation of a slab in our DFT code, 7 runs (40 to 88 atoms): 51 to 285 s each on 16 vCPUs (AMD EPYC, Intel Xeon).", "r²SCAN+rVV10 single point of a slab in our DFT code, 7 runs (40 to 88 atoms): 38 to 155 s each on 16 vCPUs (AMD EPYC, Intel Xeon)."]}